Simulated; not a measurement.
{"formula": "LaRhPdAu", "space_group": "Pmmm", "property": "optical response and colour of a metal", "method": {"name": "r²SCAN", "program": "dft", "known_error": "In our tests on 21 metals, its reflectance near 633 nm missed the measured one by 4 percentage points in the median, but by 19 to 28 in copper, TiN and AuAl₂, and in an earlier test by 38 in VN."}, "notes": ["The spectrum is that of independent particles, without local fields or spin–orbit coupling. The free electrons' damping isn't calculated, but taken as 0.1 eV. The transitions between bands are smeared by 0.1 eV, and their lifetimes, which would smooth peaks and dips, are left out.", "A reflectance is a flat surface's at normal incidence, and the colour is that of its mirror reflection in daylight. They and ε are means over polarisations. The film is free-standing and has that mean ε, and the sunlight is AM1.5G. The sphere is far smaller than the wavelength, and a value for a range is a mean over photon energy.", "r²SCAN puts the filled d bands of Au too high, so any transitions from them begin too low, in a true metal by some tenths of an eV. r²SCAN misplaces the f levels of La, so the transitions from or to them are unreliable.", "The lowest plasmon is taken as the first energy at which ε₁ rises through zero with an ε₂ under 2, or under 5 if that zero is sharp. The strongest peak of energy loss can lie far higher. Over 8 eV ε₁ often grazes zero, so the plasmon can be many eV wide, and another zero could have counted. Its energy hasn't been tested against measurement."], "structure": {"cell": {"a": 3.952, "b": 4.254, "c": 4.482}, "sites": [["La", "1a", 0, 0, 0], ["Rh", "1f", 0.5, 0.5, 0], ["Pd", "1d", 0.5, 0, 0.5], ["Au", "1g", 0, 0.5, 0.5]], "relaxed_in": "r²SCAN", "starting_structure": "a calculated one from the Alexandria database"}, "values": {"unscreened_plasma_energy_of_free_electrons_eV": 4.4, "least_unscreened_plasma_energy_over_polarisations_eV": 4.22, "polarisation_of_plasmon_and_onset": "none, as they are those of the mean ε", "lowest_plasmon_eV": 12.25, "interband_onset_eV": null, "reflectance_percent": {"450 nm": 49, "550 nm": 50, "633 nm": 52, "650 nm": 51}, "permittivity_at_633_nm": {"ε1": 15, "ε2": 24}, "interband_ε2": {"0.5 eV": 3.1, "0.75 eV": 5.8, "1 eV": 9.2, "1.25 eV": 8.1, "1.5 eV": 11, "2 eV": 23, "3 eV": 18, "5 eV": 9.1}, "colour_CIELAB": {"L*": 76, "a*": 1, "b*": 1, "C*": 1}, "sunlight_absorbed_by_an_opaque_piece_percent": 51, "daylight_through_a_10_nm_film_percent": 20, "width_of_hyperbolic_range_eV": 0.0, "absorption_of_a_small_sphere_in_water_um2_per_um3": {"400 to 700 nm": 9.4, "700 to 1350 nm": 4.6}, "mean_interband_ε2_from_800_to_2500_nm": 7.7}, "ground_state": {"method": "r²SCAN", "program": "dft", "energy_above_hull_meV_per_atom": 64, "magnetic_order": "none"}, "notes_on_the_results": {"notes": ["The free electrons' plasma energy is 4.40 eV (4.3 along a, 4.2 along b and 4.6 along c). The mean ε₁ first rises through zero at 0.87 eV, but with an ε₂ of 11 that is too damped to count as a plasmon. The lowest zero that is sharp, or has little loss, is the plasmon at 12.25 eV. By axis, the lowest plasmons are: none under 8 eV (a zero at 0.81 eV is too damped) along a, none under 8 eV (a zero at 0.80 eV is too damped) along b and 0.98 eV along c.", "Up to 8 eV, the mean ε₂ of the transitions between bands has local peaks of 23 at 2.0 eV and 24 at 3.4 eV. It is already over 1 at 0.3 eV, the lowest energy that is looked at, so no onset is given. A clear window, in which it stays under 1 just above the plasmon, is looked for only where the plasmon lies under 5 eV.", "Between 0.5 and 5 eV, a small sphere of it in water absorbs with its most prominent peak at 0.93 eV, where its cross-section for each volume is 9.7 μm² per μm³ and ε is −2.9 + 5.2i for the polarisation that absorbs most. By 5 eV that cross-section has risen further, to 54. The sphere's plasmon needs ε₁ near −3.5 and a small ε₂.", "From 2.90 eV to 3.51 eV, ε₁ is negative for one polarisation and positive for another, and that is the widest of several such stretches. But to count as hyperbolic it has to be larger in size than ε₂ in both, and no such range is 0.05 eV wide. Within that stretch it comes nearest at 3.35 eV, where ε is 5.8 + 34i along a, 3.0 + 23i along b and −2.2 + 14i along c."]}, "run_times": {"this_property": ["r²SCAN single point with independent-particle optics (4 atoms, 784 k-points, 392-point k-mesh for the optics, 78 bands, k·p interpolation between the k-points): 58 s on 4 vCPUs (AMD EPYC)."]}}